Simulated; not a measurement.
{"formula": "Pd", "space_group": "Fm-3m", "property": "relaxed structure and ground state", "method": {"name": "r²SCAN", "program": "VASP 6.6.1", "in_general": "The crystal is relaxed with density functional theory in VASP, a plane-wave PAW code, using r²SCAN, a meta-GGA functional, with spin. DFT starts from a learned potential's guess (PET-MAD or PET-OMat) where that lies near the starting structure, and from the starting structure too where the guess goes far. A few collinear magnetic orders are tried wherever a moment survives, and the relaxation keeps the starting symmetry unless such an order lowers it. All this is at 0 K, for perfectly ordered crystals, without zero-point energy, spin–orbit coupling, a Hubbard U or long-range dispersion forces. VASP gives the energies, forces and stresses, and our own optimiser moves the atoms and the cell, with the stress corrected for the finite cutoff."}, "caution": "Some of these results are doubtful; see the notes after them.", "structure": {"cell": {"a": 3.915}, "sites": [["Pd", "4a", 0, 0, 0]], "relaxed_in": "r²SCAN", "starting_structure": "a measured one from the Crystallography Open Database", "before_relaxation": {"space_group": "Fm-3m", "cell": {"a": 3.893}, "sites": [["Pd", "4a", 0, 0, 0]]}}, "values": {"volume_Å3_per_atom": 15.01, "density_g_per_cm3": 11.78, "formation_energy_eV_per_atom": 0.0, "cohesive_energy_eV_per_atom": 4.09, "band_gap_eV": 0.0, "magnetic_order": "ferromagnetic", "net_spin_moment_μB_per_formula_unit": 0.46, "largest_atomic_spin_moment_μB": 0.48}, "measured": ["Measured at an unlisted temperature: a = 3.890 Å (Wyckoff, Crystal Structures, volume 1, 1963; COD 9008478). The relaxed volume is 1.9% larger.", "The calculation began from the structure of COD 9009820 (Ellner, Journal of the Less Common Metals, 1981, doi:10.1016/0022-5088(81)90140-5)."], "notes_on_the_results": {"notes": ["Relaxed Pd: space group Fm-3m, 1 atom in the primitive cell, 15.01 Å³ per atom, 11.78 g/cm³", "Neighbours: Pd has 12 Pd at 2.77 Å [cuboctahedron].", "Formation energy: 0.000 eV per atom, from fcc Pd (space group Fm-3m, ferromagnetic in r²SCAN, unlike the real metal; the moments lower it by about 10 meV per atom).", "Magnetism: ferromagnetic, with a net moment of 0.46 μB per formula unit (μ₀M = 0.355 T). The moments within atomic spheres, whose radii are about 0.4 of each atom's shortest bond and so grow with it, are Pd 0.48 μB. DFT often gives a metal weak moments that the real one lacks, so these may not be real.", "This is the lowest state found from seven collinear starts. On the structure relaxed from parallel spins, rougher runs with fewer k-points give the states these energies in meV per Pd: parallel, 0; no moments, +22. With each relaxed and with the full k-points, the best other state lies 14.8 meV per Pd higher.", "Band gap (r²SCAN): none, so it is a metal. The density of states at the Fermi level, averaged over about 0.1 eV, is 1.35 per eV per atom. Its spin polarisation is 84%, in favour of the minority spin."]}, "run_times": {"this_calculation": ["VASP, r²SCAN single point, 10 runs (light settings): from 12 s (1 atom, 14×14×14 k-mesh) to 4.2 min (4 atoms, 1,024 k-points, spin-polarised) on 4 vCPUs, summing to 16 min.", "The learned potential PET-OMat, finite-difference Hessian to precondition DFT's relaxation, 3 runs (1 atom): 7 to 13 s each on 4 vCPUs (AMD EPYC), summing to 30 s.", "VASP, r²SCAN relaxation, 3 runs (1 atom, 2 steps): from 91 s (15×15×15 k-mesh, spin-polarised) to 2.1 min (19×19×19 k-mesh, spin-polarised) on 4 vCPUs, summing to 5.5 min.", "VASP, r²SCAN single point with band energies (1 atom, 19×19×19 k-mesh, bands at 232 k-points, spin-polarised): 1.8 min on 4 vCPUs (Intel Xeon).", "Together these used 93 vCPU-minutes."]}}